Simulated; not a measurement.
{"material": "amorphous SiO₂/largely crystalline HfO₂ with an oxide layer of 75% Sr and 25% In", "family": "dipole layers between amorphous silica and largely crystalline hafnia", "design": {"dopant": "Sr", "codopant": "In", "share": 25}, "added_cations_1e14_per_cm2": {"In": 1.81, "Sr": 5.44}, "method": "Learned potentials made this structure. NEP89 quenched the two films, and PET-MAD relaxed them, and then, with every mass set to 25 u, melted the middle of the stack at 5000 K, held it at 3200 K for 4.5 ps, cooled it to 1400 K in 9 ps and then to 100 K, and relaxed it. r²SCAN at 500 eV (PAW, Γ point, dipole correction) then relaxed it for up to 12 steps, towards 0.12 eV/Å. Atoms tagged 0 stayed where the potentials put them, and those tagged 2 moved as one body. The undoped stacks' and crystalline oxides' values were calculated beforehand in the DFT code, with the same PAW files. A threshold shift is the vacuum step of a blank, which is the same stack with a layer of HfO₂, less this stack's.", "check_against_measurements": "This method missed its check: for six elements, differences between mean shifts were 0.32 V off, where 0.25 was allowed and predicting no change gives 0.44. That supports a large change's direction, and not its size. The other quantities are unchecked. No measured shift was compared for In. Measured with Sr alone, in other stacks: the most negative of five caps of unknown dose (Kirsch et al., Applied Physics Letters, 2008), whose shifts were 0.25 to 0.6 V in size (Sivasubramani et al., VLSI Symposium 2007).", "limits": "There is no silicon channel, gate metal or fixed charge, and the layer was put at the interface by hand. The potentials have no explicit long-range electrostatics. PET-MAD's energies favour large dipoles more than r²SCAN's do, so it probably exaggerates differences between layers. The slab's free faces can set its gap. The melt's height is fixed by an assumed volume for each oxide, which the added thickness mostly repeats.", "note": "This is one small glass. Its step scatters from glass to glass by 0.6 to 1.2 V, depending on the layer, so only the mean of many is a prediction. A state's shares are as the DFT code divides it among the atoms, and another division would give other shares.", "zero_of_the_shifts": "The blank only adds HfO₂ to HfO₂, which should shift nothing, yet its vacuum step lies 0.26 ± 0.05 V from that of the stack with no layer, for an unknown cause. So the zero of these shifts is unsure by about that much, and those from the blank were mostly more negative than the measured ones.", "threshold_shift_of_all_cells_V": {"mean": -1.067, "standard_error": 0.08, "cells": 127, "mean_from_the_stack_with_no_layer": -0.805}, "r2SCAN": {"vacuum_step_hafnia_less_silica_eV": -0.611, "slab_gap_eV": 3.418, "highest_filled_state_shares": {"O": 0.92, "Si": 0.02, "Hf": 0.05, "In": 0.0, "Sr": 0.01}, "lowest_empty_state_shares": {"O": 0.53, "Si": 0.03, "Hf": 0.04, "In": 0.36, "Sr": 0.04}, "threshold_shift_V": -0.185, "largest_force_left_eV_per_angstrom": 0.06, "dopants": {"In": {"effective_coordination_number": 4.32, "oxygen_bond_angstrom": 2.096, "share_of_its_oxygens_on_Si": 0.62, "share_of_its_oxygens_on_Hf": 0.25}, "Sr": {"effective_coordination_number": 5.11, "oxygen_bond_angstrom": 2.514, "share_of_its_oxygens_on_Si": 0.52, "share_of_its_oxygens_on_Hf": 0.44}}, "Si_O_Si_bridges": 42, "oxygens_on_one_Si": 11, "O_O_bonds": 0}, "structure_from_the_learned_potentials": {"cell_angstrom": [10.5, 10.5, 29.0], "elements": "O Si O O Si O O O Si O O O Si Si O O Si O O Si Si Si O O O O O O O Si Si O O Si O Si Si O Si O O O O O O O Si O O Si O Si O Si O Si O O O Si O O O Si O O Si Si O O O O O O Hf O O Hf O Hf O Hf O O Hf O O O O O O Hf O O Hf Hf O O Hf O Hf O O O O O O Hf Hf Hf O Hf O Hf Hf O Hf O O O O Hf O O O Hf Hf O O Hf O O O Hf O O Hf O O O Hf O O O In Sr In O Sr O Sr O O O Sr O O O Sr O Sr", "tags": "11101001111001111000000001101101110011010000100011111010011010010000101122212222121121212211212111112211211111222112112211221221122212111222122111111111111111111", "positions_angstrom": [[5.176, 0.471, 13.499], [3.18, 7.932, 11.242], [6.02, 6.237, 9.004], [5.727, 4.44, 7.3], [4.682, 9.526, 13.107], [9.86, 3.636, 5.901], [4.069, 10.345, 7.639], [7.509, 7.844, 10.418], [10.255, 9.702, 11.679], [6.842, 3.882, 9.684], [8.718, 9.48, 14.874], [3.89, 1.062, 5.297], [5.192, 7.603, 6.085], [6.043, 2.694, 10.496], [0.709, 5.6, 10.294], [3.248, 5.772, 9.151], [1.667, 6.332, 9.313], [2.062, 2.992, 5.649], [9.553, 6.292, 6.059], [6.739, 4.906, 8.458], [4.602, 10.347, 6.094], [10.162, 10.208, 6.527], [0.714, 2.523, 7.837], [4.682, 3.587, 5.213], [3.867, 2.398, 7.555], [10.258, 8.368, 12.546], [2.417, 1.96, 12.208], [0.279, 1.008, 5.729], [8.928, 1.991, 9.536], [8.476, 8.648, 9.341], [3.622, 2.554, 5.936], [2.135, 7.833, 9.998], [4.889, 3.327, 11.376], [9.716, 3.689, 13.515], [6.201, 0.14, 6.262], [4.479, 6.776, 8.928], [6.165, 7.551, 11.315], [0.747, 1.758, 10.175], [4.22, 1.172, 8.581], [3.139, 0.917, 9.789], [7.399, 4.626, 5.325], [4.439, 8.884, 5.387], [8.222, 4.952, 7.772], [5.248, 6.187, 5.29], [5.574, 1.585, 9.366], [1.017, 6.368, 7.766], [5.783, 4.693, 5.708], [9.318, 7.638, 8.394], [2.819, 2.031, 14.899], [2.133, 2.728, 13.628], [5.999, 8.721, 12.417], [1.997, 1.072, 10.936], [1.277, 10.204, 11.45], [8.778, 4.847, 6.225], [7.195, 1.945, 11.42], [7.301, 9.563, 6.764], [8.658, 9.953, 5.986], [9.361, 0.634, 12.011], [3.214, 6.733, 12.298], [10.303, 7.266, 7.15], [10.016, 5.258, 13.584], [10.142, 0.188, 8.081], [4.367, 7.405, 7.455], [8.821, 1.972, 11.175], [7.586, 9.566, 8.367], [0.325, 8.695, 6.496], [10.347, 1.604, 8.848], [0.586, 2.57, 6.221], [9.359, 3.331, 11.9], [6.732, 8.081, 6.362], [9.537, 9.392, 10.245], [4.697, 7.745, 10.307], [8.737, 9.483, 21.773], [5.238, 6.76, 21.972], [1.738, 8.234, 23.358], [9.101, 7.768, 18.83], [3.48, 1.839, 23.782], [10.484, 0.398, 22.252], [5.231, 4.231, 21.776], [10.484, 5.647, 22.259], [2.661, 4.284, 13.601], [5.24, 8.234, 23.362], [1.714, 5.214, 18.076], [3.621, 3.107, 19.299], [6.986, 0.396, 22.259], [5.77, 3.424, 17.495], [6.984, 1.836, 23.787], [6.696, 1.539, 15.969], [10.488, 9.53, 23.725], [1.736, 6.76, 21.97], [7.081, 5.426, 20.159], [8.748, 3.89, 19.667], [1.734, 1.51, 21.966], [6.871, 2.943, 19.731], [8.732, 2.983, 23.363], [1.909, 9.522, 19.513], [3.462, 0.182, 20.19], [8.806, 10.332, 17.862], [6.866, 1.716, 18.006], [5.283, 5.967, 18.249], [1.732, 2.982, 23.359], [6.991, 9.53, 23.735], [3.788, 8.571, 18.787], [8.795, 2.474, 18.064], [3.487, 7.09, 23.782], [5.407, 0.32, 17.992], [3.464, 5.509, 20.107], [5.238, 4.202, 19.515], [0.019, 1.403, 18.402], [3.258, 6.674, 18.357], [10.484, 1.835, 23.783], [3.486, 5.647, 22.257], [8.737, 6.761, 21.971], [8.931, 8.69, 16.516], [1.762, 3.83, 19.595], [8.734, 1.513, 21.97], [0.016, 6.37, 18.245], [10.447, 10.445, 20.065], [3.49, 9.532, 23.733], [10.489, 7.088, 23.786], [10.486, 2.702, 20.004], [8.555, 9.482, 19.706], [5.243, 9.481, 21.777], [5.236, 1.509, 21.973], [10.413, 7.315, 16.43], [8.739, 8.234, 23.36], [6.985, 5.646, 22.26], [10.447, 5.303, 20.082], [1.435, 7.629, 19.034], [3.485, 0.396, 22.256], [6.975, 4.278, 23.736], [1.742, 9.481, 21.772], [1.383, 10.437, 17.901], [5.232, 2.984, 23.361], [7.046, 0.316, 20.076], [1.378, 2.693, 17.888], [5.202, 9.755, 19.616], [8.726, 4.233, 21.778], [6.989, 7.086, 23.787], [1.732, 4.231, 21.776], [7.196, 6.668, 18.535], [10.477, 4.278, 23.733], [3.481, 4.281, 23.734], [4.143, 8.804, 14.445], [6.697, 3.523, 15.444], [7.557, 0.686, 13.829], [4.447, 4.88, 12.631], [8.413, 3.171, 14.34], [5.333, 7.004, 15.372], [7.289, 7.563, 16.701], [3.156, 3.912, 16.36], [8.714, 5.264, 18.097], [0.509, 2.781, 13.894], [3.243, 6.502, 16.408], [9.318, 6.114, 11.481], [6.732, 8.337, 19.554], [3.551, 9.35, 11.911], [5.303, 4.714, 14.615], [4.194, 0.384, 15.817], [6.173, 6.11, 11.967], [1.237, 6.887, 14.205]]}, "structure_after_r2SCAN": {"cell_angstrom": [10.5, 10.5, 29.0], "elements": "O Si O O Si O O O Si O O O Si Si O O Si O O Si Si Si O O O O O O O Si Si O O Si O Si Si O Si O O O O O O O Si O O Si O Si O Si O Si O O O Si O O O Si O O Si Si O O O O O O Hf O O Hf O Hf O Hf O O Hf O O O O O O Hf O O Hf Hf O O Hf O Hf O O O O O O Hf Hf Hf O Hf O Hf Hf O Hf O O O O Hf O O O Hf Hf O O Hf O O O Hf O O Hf O O O Hf O O O In Sr In O Sr O Sr O O O Sr O O O Sr O Sr", "tags": "11101001111001111000000001101101110011010000100011111010011010010000101122212222121121212211212111112211211111222112112211221221122212111222122111111111111111111", "positions_angstrom": [[4.993, 0.431, 13.574], [3.15, 7.924, 11.186], [6.021, 6.236, 9.009], [5.727, 4.44, 7.3], [4.522, 9.514, 13.109], [9.86, 3.636, 5.901], [4.069, 10.345, 7.639], [7.467, 7.881, 10.439], [10.244, 9.703, 11.674], [6.855, 3.868, 9.664], [8.655, 9.444, 14.556], [3.89, 1.062, 5.297], [5.192, 7.603, 6.085], [6.048, 2.676, 10.445], [0.735, 5.56, 10.283], [3.261, 5.756, 9.142], [1.674, 6.305, 9.298], [2.062, 2.992, 5.649], [9.553, 6.292, 6.059], [6.739, 4.906, 8.458], [4.602, 10.347, 6.094], [10.162, 10.208, 6.527], [0.714, 2.523, 7.837], [4.682, 3.587, 5.213], [3.867, 2.398, 7.555], [10.316, 8.348, 12.499], [2.441, 1.95, 12.159], [0.279, 1.008, 5.729], [8.914, 1.974, 9.501], [8.461, 8.641, 9.345], [3.622, 2.554, 5.936], [2.118, 7.824, 9.938], [4.854, 3.296, 11.273], [9.718, 3.683, 13.411], [6.201, 0.14, 6.262], [4.479, 6.776, 8.928], [6.12, 7.567, 11.326], [0.743, 1.782, 10.165], [4.22, 1.172, 8.581], [3.134, 0.916, 9.767], [7.399, 4.626, 5.325], [4.439, 8.884, 5.387], [8.222, 4.952, 7.772], [5.248, 6.187, 5.29], [5.6, 1.552, 9.326], [1.017, 6.368, 7.766], [5.783, 4.693, 5.708], [9.318, 7.638, 8.394], [2.733, 1.977, 14.838], [2.09, 2.696, 13.567], [5.886, 8.695, 12.468], [1.989, 1.073, 10.905], [1.252, 10.217, 11.402], [8.778, 4.847, 6.225], [7.185, 1.937, 11.384], [7.301, 9.563, 6.764], [8.658, 9.953, 5.986], [9.341, 0.633, 11.976], [3.207, 6.698, 12.205], [10.303, 7.266, 7.15], [10.058, 5.238, 13.522], [10.142, 0.188, 8.081], [4.367, 7.405, 7.455], [8.816, 1.971, 11.14], [7.586, 9.566, 8.367], [0.325, 8.695, 6.496], [10.347, 1.604, 8.848], [0.586, 2.57, 6.221], [9.37, 3.348, 11.795], [6.732, 8.081, 6.362], [9.523, 9.376, 10.243], [4.686, 7.764, 10.281], [8.712, 9.484, 21.455], [5.212, 6.761, 21.654], [1.713, 8.235, 23.04], [9.073, 7.745, 18.536], [3.454, 1.839, 23.463], [10.459, 0.399, 21.933], [5.205, 4.232, 21.457], [10.459, 5.648, 21.94], [2.634, 4.249, 13.544], [5.214, 8.234, 23.044], [1.685, 5.2, 17.756], [3.604, 3.103, 19.074], [6.96, 0.397, 21.941], [5.746, 3.392, 17.282], [6.958, 1.837, 23.469], [6.864, 1.553, 15.816], [10.462, 9.53, 23.407], [1.71, 6.76, 21.652], [7.062, 5.429, 19.842], [8.728, 3.885, 19.366], [1.709, 1.511, 21.648], [6.87, 2.937, 19.48], [8.706, 2.984, 23.044], [1.86, 9.498, 19.214], [3.423, 0.142, 19.871], [8.752, 10.316, 17.563], [6.866, 1.639, 17.792], [5.26, 5.952, 17.929], [1.707, 2.983, 23.041], [6.965, 9.53, 23.417], [3.742, 8.593, 18.375], [8.789, 2.47, 17.802], [3.462, 7.091, 23.463], [5.334, 0.306, 17.689], [3.441, 5.528, 19.788], [5.234, 4.195, 19.235], [0.006, 1.415, 18.103], [3.233, 6.668, 18.035], [10.459, 1.836, 23.465], [3.46, 5.648, 21.938], [8.711, 6.761, 21.653], [8.913, 8.687, 16.201], [1.744, 3.835, 19.3], [8.709, 1.514, 21.651], [-0.007, 6.354, 17.939], [10.435, 10.432, 19.732], [3.464, 9.533, 23.415], [10.463, 7.088, 23.468], [10.479, 2.692, 19.714], [8.519, 9.456, 19.39], [5.217, 9.481, 21.458], [5.21, 1.51, 21.655], [10.415, 7.338, 16.158], [8.713, 8.234, 23.041], [6.959, 5.646, 21.942], [10.42, 5.299, 19.771], [1.416, 7.61, 18.74], [3.459, 0.397, 21.938], [6.95, 4.279, 23.418], [1.716, 9.482, 21.454], [1.389, 10.403, 17.557], [5.206, 2.985, 23.043], [7.008, 0.301, 19.743], [1.402, 2.661, 17.619], [5.159, 9.722, 19.293], [8.701, 4.233, 21.46], [6.964, 7.087, 23.469], [1.707, 4.232, 21.458], [7.17, 6.654, 18.21], [10.452, 4.279, 23.414], [3.455, 4.282, 23.415], [3.875, 8.714, 14.35], [6.745, 3.533, 15.343], [7.375, 0.659, 13.683], [4.405, 4.816, 12.542], [8.387, 3.192, 14.18], [5.354, 6.992, 15.038], [7.282, 7.543, 16.381], [3.302, 3.862, 16.167], [8.687, 5.244, 17.769], [0.469, 2.723, 13.789], [3.228, 6.472, 16.094], [9.374, 6.188, 11.486], [6.697, 8.328, 19.218], [3.492, 9.351, 11.831], [5.308, 4.654, 14.473], [3.57, 0.101, 15.931], [6.116, 6.118, 11.961], [1.413, 6.784, 14.154]]}, "run_times": ["melt and quench of 2 cells with the learned potential PET-MAD, 64 runs (161 atoms): 3,834 to 8,552 s each on 4 vCPUs (AMD EPYC).", "r²SCAN relaxation, 128 runs (161 atoms): 103 to 1,333 s each on 16 vCPUs (AMD EPYC, Intel Xeon).", "HSE06 single point, 4 runs (161 atoms): 414 to 574 s each on 16 vCPUs (AMD EPYC)."]}